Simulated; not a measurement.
{"formula": "NaBi(CO3)2", "space_group": "Pmc2_1", "property": "electric field gradients and quadrupole couplings", "method": {"name": "r²SCAN", "program": "dft", "known_error": "In our tests on 74 crystals, 83 quadrupole couplings of various elements lay typically 10% from the measured ones, and within 25% four times in five, though small ones can be far off."}, "notes": ["The gradients are for atoms at rest. Vzz is the tensor's principal value of largest size. A coupling is the size of eQVzz/h, for the isotope's tabulated quadrupole moment Q (Stone, IAEA, INDC(NDS)-0833, 2021, and for Bi arXiv:2503.19488). A site's number counts its element's sites in the structure's order. The gradients are calculated with harder PAW data than usual, which can change the gradients at elements other than Bi by about a tenth.", "Spin–orbit coupling is left out, which can move the gradients at and beside Bi. In our tests it moved some heavy elements' by next to nothing, and Bi's in Bi₂Se₃ by over half.", "The remaining notes are on the crystal's structure and ground state.", "With spin–orbit coupling a gap in r²SCAN is usually too narrow, so it needn't be nearer the real one than the gap without."], "caution": "Some of these results are doubtful; see the notes after them.", "structure": {"cell": {"a": 5.161, "b": 6.532, "c": 7.002}, "sites": [["Na", "2a", 0, 0.0479, 0], ["Bi", "2b", 0.5, 0.3537, 0.3304], ["C", "2a", 0, 0.4827, 0.9716], ["C", "2b", 0.5, 0.0743, 0.7145], ["O", "2a", 0, 0.3365, 0.4006], ["O", "2b", 0.5, 0.2537, 0.6349], ["O", "4c", 0.2183, 0.3921, 0.0016], ["O", "4c", 0.288, 0.0165, 0.2545]], "relaxed_in": "r²SCAN", "starting_structure": "a guess, made by putting other elements into another crystal's structure, and relaxing or resizing it with learned potentials"}, "values": {"sites": {"Na": {"Vzz_1e21_V_per_m2": 1.05, "asymmetry": 0.73, "isotope": "23Na", "quadrupole_coupling_size_MHz": 2.65, "highest_NQR_line_MHz": 1.44}, "Bi": {"Vzz_1e21_V_per_m2": 5.65, "asymmetry": 0.48, "Vzz_axis": "along a", "isotope": "209Bi", "quadrupole_coupling_size_MHz": 57.6, "highest_NQR_line_MHz": 9.42}, "C1": {"Vzz_1e21_V_per_m2": 3.91, "asymmetry": 0.06}, "C2": {"Vzz_1e21_V_per_m2": 4.14, "asymmetry": 0.23}, "O1": {"Vzz_1e21_V_per_m2": 9.88, "asymmetry": 0.56, "isotope": "17O", "quadrupole_coupling_size_MHz": 6.12, "highest_NQR_line_MHz": 1.74}, "O2": {"Vzz_1e21_V_per_m2": -14.7, "asymmetry": 0.84, "isotope": "17O", "quadrupole_coupling_size_MHz": 9.09, "highest_NQR_line_MHz": 2.47}, "O3": {"Vzz_1e21_V_per_m2": 11.4, "asymmetry": 0.72, "isotope": "17O", "quadrupole_coupling_size_MHz": 7.04, "highest_NQR_line_MHz": 1.95}, "O4": {"Vzz_1e21_V_per_m2": 10.4, "asymmetry": 0.86, "isotope": "17O", "quadrupole_coupling_size_MHz": 6.44, "highest_NQR_line_MHz": 1.74}}}, "ground_state": {"method": "r²SCAN", "program": "dft", "energy_above_hull_meV_per_atom": 5, "magnetic_order": "none"}, "notes_on_the_results": {"notes": ["By Löwdin's projections, Bi's p orbital along the axis of Vzz holds 0.47 electrons, and the two across it 0.47 each on average. These counts move charge from anions to cations, so they compare only between sites with like neighbours, and to about 0.03 electron. In our tests an imbalance of under 0.2 electron followed the gradient poorly.", "Where the asymmetry is near 1, Vzz's sign and axis say little.", "The remaining notes are on the crystal's structure and ground state.", "The crystal lies 5 meV per atom above another structure of this formula, one from our own calculations in space group P2_1.", "Without spin–orbit coupling, a wide gap in r²SCAN of an oxide of Bi is typically within about 10% of the measured edge of absorption."]}, "run_times": {"this_property": ["r²SCAN single point with electric field gradients (20 atoms, 160 k-points, 800 eV cutoff): 99 s on 4 vCPUs (Intel Xeon).", "r²SCAN single point (20 atoms, 160 k-points): 37 s on 4 vCPUs (Intel Xeon).", "Together these used 9.1 vCPU-minutes."]}}